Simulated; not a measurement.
{"formula": "Ca9Bi3N2", "space_group": "P-3m1", "property": "surface energy and work function", "of": {"face": "(0 0 0 1)", "termination": "Bi, with 3 Ca at 0.10 Å beneath it as cut"}, "method": {"name": "r²SCAN+rVV10 on a slab", "program": "dft", "known_error": "In our r²SCAN tests, work functions were 0.2 eV too low on average and up to 0.7 (37 faces of 16 crystals), and five elements' mean surface energies within 21% of measurement; compounds' are untested."}, "notes": ["The surface stress is rough: in our test on one face of a metal, it went from 0.8 to 1.9 N/m with the mesh and the thickness.", "The cut breaks 14.3 Ca–Bi (3.49 Å) bonds per nm², for the two new faces together.", "The slab is bare and stoichiometric. A learned potential (PET-OMat) chose its cut and starting positions, from which r²SCAN+rVV10 relaxed it. A reconstruction may have been missed, and no other thickness was tried.", "The values leave out spin–orbit coupling."], "values": {"surface_energy_J_per_m2": 0.74, "work_function_eV": 3.47, "tensile_surface_stress_averaged_over_directions_N_per_m": 0.7, "outer_atoms_move_out_from_slab_middle_A": {"Bi": -0.11}}, "structure": {"cell": {"a": 6.964, "c": 8.534}, "sites": [["Ca", "3e", 0.5, 0, 0], ["Ca", "6i", 0.1731, 0.8269, 0.3241], ["Bi", "1a", 0, 0, 0], ["Bi", "2d", "1/3", "2/3", 0.6644], ["N", "2d", "1/3", "2/3", 0.1666]], "relaxed_in": "r²SCAN+rVV10", "starting_structure": "a calculated one from the Alexandria database", "slab": {"atoms": 28, "thickness_A": 17.1, "surface_cell": {"a": 6.96, "b": 6.96, "gamma": 120.0}}}, "ground_state": {"method": "r²SCAN+rVV10", "program": "dft", "energy_above_hull_meV_per_atom": 33, "magnetic_order": "none"}, "run_times": {"this_property": ["The learned potential PET-OMat, first guess at the structure, which DFT may not use (14 atoms): 13 s on 4 vCPUs (AMD EPYC).", "The learned potential PET-OMat, screening and relaxations of candidate slabs, 3 runs (at most 112 atoms): from 28 s (1 face) to 6.5 min (12 faces) on 16 vCPUs (AMD EPYC), summing to 8.6 min.", "r²SCAN+rVV10 relaxation in a fixed cell, 4 runs (cell with vacuum): from 19 s (28 atoms, 36 k-points, 5 steps) to 4.0 min (56 atoms, 18 k-points, 7 steps) on 16 vCPUs, summing to 8.8 min.", "r²SCAN+rVV10 single point, 8 runs: from 10 s (14 atoms, 8×8×8 k-mesh) to 3.5 min (56 atoms, 32 k-points, cell with vacuum) on 16 vCPUs, summing to 11 min.", "Together these used 7.7 vCPU-hours.", "These runs were for 4 cuts of its faces together."]}}